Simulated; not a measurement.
{"material": "amorphous Si₇₃H₁₈O₉ at 2.255 g/cm³", "family": "covalent amorphous films", "design": {"base": "Si", "second": "H", "second_percent": 18, "third": "O", "third_percent": 9, "fourth": null, "fourth_percent": 0, "packing": 99}, "nominal_atomic_percent": {"H": 18.0, "O": 9.0, "Si": 73.0}, "method": "One cell of this glass, which learned potentials quenched from the melt and DFT then relaxed. One cell's values scatter about the glass's. Springs hindered gas molecules from forming while it was hot, and O from bonding to C or H. The density is an input. So fast a quench leaves far more dangling bonds than a real film has, and the composition may really crystallise or unmix. VASP then calculated the cells in r²SCAN+rVV10 at one k-point, without spin. A cell counts as relaxed if no force is over 0.15 eV/Å. A learned potential proposes how the ions follow a strain or a field, and directions in which it slides are pinned. That can leave one cell's modulus a fifth too high. The moduli are Voigt's averages, an upper bound. Neighbours are counted within 0.4 Å of the sum of their covalent radii but not across four-membered rings, and their means are over the atoms other than hydrogen. The mean bond length averages each kind of bond's median, and leaves out bonds to hydrogen. The formation energy is from the elements' crystals and molecules, whose runs had their own cutoff and k-meshes, with no correction. The electrons' responses are plain r²SCAN's. The spectrum is of independent electrons on a finer mesh, with the empty bands raised by HSE06's shift. The index is at 633 nm, from ε∞ in a finite field, with that spectrum's dispersion. A defect's absorption can pull a cell's index below √ε∞.", "check_against_measurements": {"summary": "Against measurements on deposited films, at their measured densities, this method's mean error, and its root-mean-square error in a change, were: Young's modulus 15% high and 31% (9 cases, and 4 with no value); index 31% high and 76% (10 cases, and 7 with no value); dielectric constant κ 4% low and 23% (13 cases, and 1 with no value). Over amorphous materials of all sorts, they were 1% high and 2% for 50 bond lengths, and 1% high and 13% for 53 coordination numbers. The index did no better than predicting no change. No formation energy or thermal conductivity was compared.", "properties": {"Young's modulus": {"bar": "missed, with an error in a change of 31%, against a bar of 22% and 143% for predicting no change", "least_change_taken_as_resolved": "37%"}, "dielectric constant κ": {"bar": "missed, with an error in a change of 23%, against a bar of 15% and 40% for predicting no change", "least_change_taken_as_resolved": "27%"}, "mean bond length": {"bar": "missed, with an error in a change of 2.7% among films, against a bar of 2% and 22% for predicting no change", "least_change_taken_as_resolved": "4%"}, "mean coordination number": {"bar": "missed, with an error in a change of 13% (15% among films), against a bar of 10% and 69% for predicting no change", "least_change_taken_as_resolved": "17%"}}, "failed": {"refractive index": "an error in a change of 76%, against a bar of 3.5% and 18% for predicting no change"}}, "atoms_in_the_cell": {"H": 20, "O": 10, "Si": 81}, "density_g_per_cm3": 2.255, "youngs_modulus_gpa": 95.44, "mean_coordination": 3.78, "mean_bond_length_angstrom": 2.248, "formation_energy_ev_per_atom": -0.177, "pressure_gpa": 2.964, "bulk_modulus_gpa": 64.722, "shear_modulus_gpa": 38.047, "failures": [], "structure_from_the_learned_potential": {"cubic_cell_side_angstrom": 12.182, "positions_angstrom": {"H": [[11.063, 9.055, 2.438], [7.343, 3.839, 5.056], [11.35, 10.035, 0.48], [8.746, 7.907, 0.352], [4.414, 1.612, 1.521], [1.914, 2.785, 2.893], [11.464, 3.043, 11.56], [5.388, 3.031, 12.139], [11.349, 9.39, 10.014], [6.882, 3.667, 11.324], [7.274, 11.094, 10.374], [12.153, 1.504, 9.82], [8.904, 5.955, 10.637], [6.796, 7.054, 1.47], [7.062, 8.872, 2.741], [5.691, 5.846, 3.185], [9.985, 1.202, 10.565], [1.03, 7.92, 0.801], [7.909, 1.846, 10.161], [6.179, 2.602, 6.722]], "O": [[7.962, 1.414, 4.05], [6.822, 1.006, 1.703], [10.864, 7.039, 1.03], [10.164, 2.453, 2.407], [7.54, 10.921, 0.697], [8.972, 2.527, 0.109], [7.769, 3.387, 2.293], [5.657, 2.678, 3.378], [9.6, 4.819, 1.183], [8.969, 6.668, 3.018]], "Si": [[3.065, 7.67, 3.287], [6.072, 6.27, 8.785], [10.64, 1.936, 6.973], [2.476, 6.945, 9.822], [12.063, 5.352, 3.18], [4.483, 5.549, 12.113], [11.838, 11.219, 11.895], [0.877, 7.214, 4.099], [3.031, 8.87, 11.12], [4.036, 4.4, 5.446], [10.465, 3.984, 5.928], [0.295, 0.743, 1.306], [1.127, 6.282, 6.252], [7.678, 0.444, 5.37], [7.439, 9.977, 7.514], [5.18, 12.073, 10.982], [2.913, 0.062, 11.52], [0.202, 6.749, 0.411], [5.038, 10.148, 7.933], [2.454, 2.297, 11.253], [11.208, 0.506, 5.157], [4.249, 5.667, 3.509], [10.657, 8.071, 9.889], [1.179, 10.623, 8.18], [0.204, 6.515, 10.335], [8.718, 8.45, 11.16], [4.492, 10.826, 1.932], [9.165, 3.305, 1.501], [8.307, 4.738, 5.745], [4.929, 10.739, 4.178], [4.383, 0.119, 7.558], [8.286, 10.716, 11.414], [4.829, 6.261, 6.753], [3.103, 9.503, 4.726], [11.454, 4.698, 9.254], [3.317, 4.669, 1.651], [3.473, 3.096, 9.352], [4.557, 2.315, 4.54], [8.265, 10.404, 5.307], [11.384, 1.697, 3.2], [7.68, 4.715, 8.083], [2.601, 1.605, 3.486], [1.056, 4.79, 1.294], [1.478, 10.635, 3.552], [8.619, 1.018, 7.428], [2.109, 0.36, 7.153], [10.151, 7.787, 7.631], [7.053, 2.072, 2.887], [11.841, 9.206, 3.687], [12.053, 2.506, 8.727], [5.373, 0.409, 5.528], [2.804, 7.203, 7.508], [7.82, 7.725, 7.4], [6.249, 11.917, 0.872], [0.011, 3.508, 4.453], [8.184, 3.058, 10.951], [6.684, 9.246, 4.126], [1.79, 4.074, 5.883], [1.899, 2.632, 7.706], [6.521, 7.964, 10.502], [3.901, 8.645, 1.197], [10.591, 10.435, 5.209], [8.621, 6.804, 4.684], [5.758, 7.352, 0.455], [2.949, 9.412, 7.058], [6.526, 7.358, 5.45], [6.912, 2.493, 8.024], [10.042, 11.911, 10.599], [4.098, 2.752, 0.636], [2.457, 12.07, 1.833], [11.279, 5.787, 7.191], [5.191, 1.502, 9.222], [1.33, 0.303, 4.956], [10.161, 6.035, 2.121], [5.03, 9.784, 10.215], [0.508, 2.817, 0.182], [4.154, 5.259, 9.898], [9.224, 4.758, 9.807], [11.114, 9.976, 7.394], [9.331, 11.182, 8.446], [1.537, 10.622, 10.588]]}}, "structure_relaxed_by_dft": {"cubic_cell_side_angstrom": 12.182, "positions_angstrom": {"H": [[11.047, 9.053, 2.391], [7.279, 3.903, 5.088], [11.355, 10.05, 0.486], [8.738, 7.989, 0.453], [4.299, 1.574, 1.541], [1.884, 2.779, 2.845], [11.474, 3.073, 11.576], [5.432, 2.995, 0.018], [11.376, 9.368, 10.047], [6.873, 3.646, 11.28], [7.296, 11.114, 10.372], [0.038, 1.495, 9.854], [8.918, 5.97, 10.641], [6.683, 6.932, 1.528], [7.022, 8.881, 2.694], [5.721, 5.829, 3.267], [10.026, 1.217, 10.509], [1.064, 7.949, 0.801], [7.941, 1.84, 10.12], [6.151, 2.589, 6.725]], "O": [[7.938, 1.454, 4.046], [6.792, 1.031, 1.697], [10.904, 7.031, 0.995], [10.154, 2.424, 2.379], [7.563, 10.965, 0.693], [8.945, 2.499, 0.094], [7.777, 3.412, 2.268], [5.636, 2.714, 3.344], [9.654, 4.791, 1.137], [9.001, 6.639, 2.976]], "Si": [[3.066, 7.663, 3.295], [6.136, 6.32, 8.763], [10.646, 1.914, 6.994], [2.523, 6.93, 9.808], [12.072, 5.355, 3.197], [4.322, 5.676, 12.104], [11.838, 11.223, 11.882], [0.872, 7.228, 4.098], [3.037, 8.876, 11.103], [4.009, 4.392, 5.455], [10.416, 3.962, 5.967], [0.28, 0.758, 1.298], [1.091, 6.286, 6.265], [7.679, 0.455, 5.349], [7.433, 9.982, 7.491], [5.17, 12.072, 10.982], [2.905, 0.052, 11.537], [0.26, 6.762, 0.408], [5.064, 10.17, 7.931], [2.467, 2.301, 11.262], [11.201, 0.484, 5.168], [4.262, 5.671, 3.533], [10.664, 8.052, 9.93], [1.169, 10.611, 8.16], [0.249, 6.493, 10.337], [8.743, 8.46, 11.227], [4.504, 10.831, 1.958], [9.171, 3.294, 1.472], [8.277, 4.782, 5.762], [4.949, 10.747, 4.203], [4.372, 0.134, 7.559], [8.306, 10.743, 11.413], [4.863, 6.245, 6.707], [3.125, 9.491, 4.73], [11.467, 4.68, 9.271], [3.35, 4.643, 1.69], [3.46, 3.099, 9.347], [4.537, 2.327, 4.503], [8.252, 10.415, 5.27], [11.36, 1.695, 3.215], [7.674, 4.684, 8.097], [2.566, 1.602, 3.463], [1.094, 4.803, 1.332], [1.477, 10.603, 3.547], [8.615, 1.013, 7.421], [2.1, 0.363, 7.137], [10.099, 7.752, 7.69], [7.04, 2.113, 2.868], [11.815, 9.197, 3.652], [12.057, 2.486, 8.754], [5.364, 0.437, 5.526], [2.829, 7.17, 7.475], [7.762, 7.719, 7.433], [6.245, 11.929, 0.869], [12.137, 3.522, 4.472], [8.19, 3.049, 10.929], [6.684, 9.209, 4.105], [1.755, 4.083, 5.866], [1.883, 2.645, 7.688], [6.534, 7.973, 10.549], [3.861, 8.663, 1.192], [10.584, 10.413, 5.208], [8.784, 6.838, 4.652], [5.728, 7.387, 0.483], [2.982, 9.39, 7.062], [6.619, 7.294, 5.416], [6.9, 2.472, 8.026], [10.051, 11.926, 10.582], [4.115, 2.745, 0.655], [2.429, 12.037, 1.845], [11.243, 5.778, 7.211], [5.18, 1.507, 9.241], [1.332, 0.285, 4.942], [10.2, 6.015, 2.074], [5.04, 9.79, 10.218], [0.524, 2.845, 0.193], [4.212, 5.255, 9.892], [9.23, 4.768, 9.81], [11.089, 9.925, 7.391], [9.314, 11.177, 8.437], [1.536, 10.608, 10.574]]}}, "run_times": ["melt and quenches on learned NEPs in LAMMPS, and an anneal on PET-MAD-S 1.6, 6 runs (111 to 112 atoms): 6,945 to 14,576 s each on 4 vCPUs (AMD EPYC).", "r²SCAN+rVV10 relaxation in VASP, 6 runs (111 to 112 atoms): 700 to 1,402 s each on 16 vCPUs (AMD EPYC, Intel Xeon).", "r²SCAN response to a field in VASP, 2 runs (111 to 112 atoms): 2,200 to 2,841 s each on 16 vCPUs (AMD EPYC).", "r²SCAN+rVV10 force constants in VASP, 2 runs (111 to 112 atoms): 754 to 1,634 s each on 16 vCPUs (AMD EPYC).", "r²SCAN+rVV10 elastic constants in VASP, 6 runs (111 to 112 atoms): 1,068 to 1,833 s each on 16 vCPUs (AMD EPYC, Intel Xeon).", "HSE06 levels in VASP, 4 runs (111 to 112 atoms): 145 to 1,057 s each on 16 vCPUs (AMD EPYC, Intel Xeon).", "r²SCAN optical spectrum in VASP, 4 runs (111 to 112 atoms): 513 to 1,178 s each on 16 vCPUs (AMD EPYC, Intel Xeon).", "r²SCAN response to a field in VASP, with no result, 2 runs: 94 to 95 s each on 16 vCPUs (AMD EPYC)."]}